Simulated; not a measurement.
{"formula": "Mg3SiO4F2", "space_group": "Pnma", "property": "electric field gradients and quadrupole couplings", "method": {"name": "r²SCAN", "program": "dft", "known_error": "In our tests on 74 crystals, 83 quadrupole couplings of various elements lay typically 10% from the measured ones, and within 25% four times in five, though small ones can be far off."}, "notes": ["The gradients are for atoms at rest. Vzz is the tensor's principal value of largest size. A coupling is the size of eQVzz/h, for the isotope's tabulated quadrupole moment Q (Stone, IAEA, INDC(NDS)-0833, 2021). A site's number counts its element's sites in the structure's order.", "The remaining notes are on the crystal's structure and ground state.", "The gap in r²SCAN is typically 20 to 30% too narrow, by our tests."], "caution": "Some of these results are doubtful; see the notes after them.", "values": {"sites": {"Mg1": {"Vzz_1e21_V_per_m2": -0.72, "asymmetry": 0.71, "Vzz_axis": "towards a neighbouring O", "isotope": "25Mg", "quadrupole_coupling_size_MHz": 3.46, "highest_NQR_line_MHz": 0.96}, "Mg2": {"Vzz_1e21_V_per_m2": -0.84, "asymmetry": 0.84, "Vzz_axis": "towards a neighbouring O", "isotope": "25Mg", "quadrupole_coupling_size_MHz": 4.03, "highest_NQR_line_MHz": 1.09}, "Si": {"Vzz_1e21_V_per_m2": -1.85, "asymmetry": 0.16}, "O1": {"Vzz_1e21_V_per_m2": 4.37, "asymmetry": 0.03, "isotope": "17O", "quadrupole_coupling_size_MHz": 2.71, "highest_NQR_line_MHz": 0.811}, "O2": {"Vzz_1e21_V_per_m2": 3.75, "asymmetry": 0.42, "isotope": "17O", "quadrupole_coupling_size_MHz": 2.32, "highest_NQR_line_MHz": 0.675}, "O3": {"Vzz_1e21_V_per_m2": 4.02, "asymmetry": 0.18, "isotope": "17O", "quadrupole_coupling_size_MHz": 2.49, "highest_NQR_line_MHz": 0.742}, "F": {"Vzz_1e21_V_per_m2": -4.74, "asymmetry": 0.6}}}, "structure": {"cell": {"a": 10.248, "b": 8.718, "c": 4.707}, "sites": [["Mg", "4c", 0.0933, 0.25, 0.0065], ["Mg", "8d", 0.1328, 0.5698, 0.51], ["Si", "4c", 0.2802, 0.25, 0.5806], ["O", "4c", 0.279, 0.25, 0.2378], ["O", "4c", 0.4261, 0.25, 0.7226], ["O", "8d", 0.2086, 0.103, 0.7325], ["F", "8d", 0.0331, 0.0846, 0.2732]], "relaxed_in": "r²SCAN", "starting_structure": "a measured one from the Crystallography Open Database"}, "ground_state": {"method": "r²SCAN", "program": "dft", "energy_above_hull_meV_per_atom": 0, "magnetic_order": "none"}, "notes_on_the_results": {"notes": ["Where the asymmetry is near 1, Vzz's sign and axis say little."]}, "run_times": {"this_property": ["r²SCAN single point with electric field gradients (40 atoms, 96 k-points): 8 s on 16 vCPUs (AMD EPYC)."]}}